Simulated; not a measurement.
{"material": "TiTe on β-Ga₂O₃(001)", "family": "contacts to zinc oxide and gallium oxide", "design": {"semiconductor": "beta-Ga2O3", "face": "(001)", "contact": "TiTe"}, "name": "TiTe on β-Ga₂O₃(001)", "semiconductor": "beta-Ga2O3", "semiconductor_face": "(001)", "contact": "TiTe", "contact_structure": "relaxed from COD 1539681", "contact_space_group": "P6_3/mmc", "spin": "none, so any magnetic order is left out", "terminating_element": null, "segregated_element": null, "method": "Periodic cells of alternating semiconductor and contact, each with two interfaces and its own orientation of the contact, which takes the strain. The learned potential PET-MAD chose each cell's endings and arrangement. The DFT code then relaxed all but the semiconductor's middle in r²SCAN (PAW, 480 eV). A barrier joins r²SCAN's Fermi level to the bulk's HSE06 band edges through the electrostatic potential in that middle. It and the interface energy are means of the cell's two interfaces. The interface energy is against the bulk semiconductor and the strained contact, whose strain energy is the learned potential's, at the chemical potentials given, which are in the middle of any range that is left free, and against the pure element for any added atoms. That with no reservoir has each cell at the potentials that favour it least, of those that the two crystals allow. A relaxation has settled once its forces are under 0.12 eV/Å and the next step promises under 0.03 eV, or once they are under 0.35 eV/Å and two steps have gained under 0.03 eV.", "check_against_measurements": {"summary": "This method failed its comparison with measurements on such contacts. Against published electron barriers of 28 contacts on ZnO and β-Ga₂O₃, it was 0.57 eV off (root mean square), and 0.28 eV too low on average. The difference between two contacts was 0.75 eV off, which is worse than the 0.25 eV of predicting none, as it makes barriers vary with the metal far more than measured ones do. Compounds and interface energies are unchecked. That comparison came before the search was made to favour stoichiometric faces, and a rerun of most of its cases was still worse than predicting none. The calculated gaps of ZnO and β-Ga₂O₃ are only 2.50 and 4.19 eV, against a measured 3.35 (as quoted in Allen's thesis, University of Canterbury, 2008) and 4.88 (as quoted by Mock et al., Physical Review B 96, 245205, 2017), so hole barriers are probably too low. So these values are this method's, and aren't known to be a real contact's.", "properties": {}}, "notes": ["every interface is clean and at 0 K; the search lets the outer 3 to 4 Å of each crystal mix, which for a reactive metal can take up most or all of the contact, as that may be only 11 Å thick", "the search is short and can miss the lowest arrangement, and the barriers have no image lowering or band bending", "the k-mesh is shifted to leave out the zone's centre, so states at a band's very edge aren't sampled; a negative barrier means that the Fermi level lies in the band, and its size is rough", "in choosing the cells, any more or less O than a stoichiometric face has was priced at whichever end of the semiconductor's range of chemical potentials favours it least"], "caution": "Some of these results are doubtful; see the notes after them.", "electron_barrier_eV": -0.07, "hole_barrier_eV": 4.26, "hse06_band_gap_eV": 4.19, "interface_energy_J_per_m2": -2.08, "interface_energy_with_no_reservoir_J_per_m2": 0.11, "values_are": "means over the cells", "cells_without_a_result": 0, "barrier_standard_error_eV": 0.27, "barrier_standard_error_is": "from the 0.27 eV by which such a contact's cells usually scatter", "chemical_potentials_against_the_elements_eV": {"Ga": -2.61, "O": -1.74, "Ti": -0.69, "Te": -0.69}, "cells": [{"contact_face": "(0001)", "contact_strains_percent": [-5.3, -5.5], "area_angstrom2": 74.5, "formula": "Ga63O105Te28Ti31", "electron_barrier_eV": -0.07, "hole_barrier_eV": 4.26, "interface_energy_J_per_m2": -2.08, "k_mesh": [4, 2, 1], "largest_force_eV_per_angstrom": 0.098, "relaxation_settled": true, "thickest_mixed_layer_angstrom": 0.4, "contact_atoms": 59, "contact_atoms_over_3.6_angstrom_from_the_semiconductors": 39, "structure_from_the_learned_potential": {"lattice_angstrom": [[6.077, 0.0, 0.0], [3.038, 12.256, 0.0], [-2.989, -5.655, 40.644]], "species": ["Te", "Te", "Te", "Te", "Te", "Te", "Te", "Ti", "Ti", "O", "Ti", "Ti", "Ti", "O", "O", "O", "O", "O", "O", "O", "Ga", "Ga", "O", "O", "O", "O", "Ga", "Ga", "Ga", "Ga", "Ga", "O", "O", "O", "O", "O", "O", "O", "O", "Ga", "Ga", "Ga", "Ga", "O", "O", "O", "O", "Ga", "Ga", "Ga", "Ga", "O", "O", "O", "O", "O", "O", "O", "O", "Ga", "Ga", "Ga", "Ga", "O", "O", "O", "O", "Ga", "Ga", "Ga", "Ga", "O", "O", "O", "O", "O", "O", "O", "O", "Ga", "Ga", "Ga", "Ga", "O", "O", "O", "O", "Ga", "Ga", "Ga", "Ga", "O", "O", "O", "O", "O", "O", "O", "O", "Ga", "Ga", "Ga", "Ga", "O", "O", "O", "O", "Ga", "Ga", "Ga", "Ga", "O", "O", "O", "O", "O", "O", "O", "O", "Ga", "Ga", "Ga", "Ga", "O", "O", "O", "O", "Ga", "Ga", "Ga", "Ga", "O", "O", "O", "O", "O", "O", "O", "O", "Ga", "Ga", "Ga", "Ga", "O", "O", "O", "O", "Ga", "Ga", "Ga", "Ga", "O", "O", "O", "O", "O", "O", "O", "O", "Ga", "Ga", "Ga", "Ga", "O", "O", "Ga", "O", "O", "Ga", "Ga", "Ga", "O", "O", "O", "O", "O", "O", "O", "O", "Ti", "Ti", "Ti", "Ti", "O", "Ti", "Te", "Te", "Te", "Te", "Te", "Te", "Te", "Ti", "Ti", "Ti", "Ti", "Ti", "Ti", "Ti", "Te", "Te", "Te", "Te", "Te", "Te", "Te", "Ti", "Ti", "Ti", "Ti", "Ti", "Ti", "Ti", "Te", "Te", "Te", "Te", "Te", "Te", "Te", "Ti", "Ti", "Ti", "Ti", "Ti", "Ti", "Ti"], "cartesian_positions_angstrom": [[2.175, 5.434, -14.83], [8.165, 8.859, -14.73], [5.241, 3.6, -14.692], [2.184, 1.924, -14.672], [5.166, 10.714, -14.584], [5.108, 7.207, -14.54], [5.25, 0.113, -14.543], [6.277, 5.428, -12.751], [3.215, 5.211, -12.314], [6.305, 9.104, -12.088], [3.159, 11.485, -11.926], [7.762, 8.045, -11.873], [4.976, 7.899, -11.796], [1.693, 4.258, -11.787], [3.244, 9.575, -11.717], [4.757, 4.35, -11.684], [6.374, 6.599, -11.058], [3.293, 6.591, -11.076], [4.494, 12.188, -10.897], [7.876, 12.137, -10.88], [1.624, 3.295, -10.207], [4.633, 3.291, -10.181], [3.129, 2.203, -10.169], [6.166, 2.31, -10.094], [7.832, 8.352, -9.916], [4.76, 8.31, -9.865], [3.274, 9.364, -9.784], [3.11, 0.249, -9.707], [6.136, 0.491, -9.432], [7.521, 6.613, -9.359], [4.504, 6.566, -9.3], [1.563, 4.702, -8.95], [4.561, 4.683, -8.903], [6.104, 10.888, -8.784], [3.107, 10.843, -8.783], [4.617, 0.678, -8.24], [1.542, 0.69, -8.219], [6.064, 6.682, -8.09], [3.011, 6.706, -8.088], [7.569, 10.988, -7.468], [4.631, 11.022, -7.443], [3.024, 4.794, -7.398], [6.067, 4.795, -7.376], [4.531, 9.045, -7.212], [3.047, 2.903, -7.252], [7.601, 9.041, -7.202], [6.079, 2.909, -7.24], [4.561, 1.916, -6.832], [1.528, 1.933, -6.824], [6.065, 8.131, -6.806], [3.026, 8.108, -6.741], [6.098, 11.378, -6.25], [4.544, 5.166, -6.293], [3.046, 11.329, -6.294], [1.514, 5.155, -6.295], [3.036, 7.566, -5.034], [1.519, 1.51, -5.066], [6.074, 7.605, -5.069], [4.558, 1.511, -5.069], [6.076, 10.878, -4.484], [4.557, 4.751, -4.484], [3.038, 10.878, -4.484], [1.519, 4.751, -4.484], [3.038, 3.757, -4.196], [4.557, 9.885, -4.196], [6.076, 3.757, -4.196], [7.596, 9.885, -4.196], [3.038, 1.848, -3.866], [4.557, 7.976, -3.866], [6.076, 1.848, -3.866], [7.596, 7.976, -3.866], [6.076, 12.213, -3.178], [4.557, 6.085, -3.178], [3.038, 12.213, -3.178], [1.519, 6.085, -3.178], [3.038, 8.141, -2.462], [1.519, 2.013, -2.462], [6.076, 8.141, -2.462], [4.557, 2.013, -2.462], [3.038, 6.251, -1.775], [1.519, 0.123, -1.775], [6.076, 6.251, -1.775], [4.557, 0.123, -1.775], [3.038, 4.341, -1.445], [4.557, 10.469, -1.445], [6.076, 4.341, -1.445], [7.596, 10.469, -1.445], [3.038, 9.476, -1.156], [1.519, 3.348, -1.156], [6.076, 9.476, -1.156], [4.557, 3.348, -1.156], [3.038, 0.476, -0.616], [4.557, 6.604, -0.616], [6.076, 0.476, -0.616], [7.596, 6.604, -0.616], [3.038, 9.008, 0.616], [1.519, 2.88, 0.616], [6.076, 9.008, 0.616], [4.557, 2.88, 0.616], [3.038, 0.008, 1.156], [4.557, 6.136, 1.156], [6.076, 0.008, 1.156], [7.596, 6.136, 1.156], [3.038, 5.143, 1.445], [4.557, 11.271, 1.445], [6.076, 5.143, 1.445], [7.596, 11.271, 1.445], [3.038, 3.233, 1.775], [4.557, 9.361, 1.775], [6.076, 3.233, 1.775], [7.596, 9.361, 1.775], [3.038, 1.343, 2.462], [4.557, 7.471, 2.462], [6.076, 1.343, 2.462], [7.596, 7.471, 2.462], [3.038, 9.527, 3.178], [1.519, 3.399, 3.178], [6.076, 9.527, 3.178], [4.557, 3.399, 3.178], [3.038, 7.636, 3.866], [1.519, 1.509, 3.866], [6.076, 7.636, 3.866], [4.557, 1.509, 3.866], [3.038, 5.727, 4.196], [4.557, 11.855, 4.196], [6.076, 5.727, 4.196], [7.596, 11.855, 4.196], [3.038, 10.861, 4.484], [1.519, 4.734, 4.484], [6.076, 10.861, 4.484], [4.557, 4.734, 4.484], [3.038, 1.888, 5.056], [4.556, 7.996, 5.049], [6.077, 1.882, 5.07], [7.598, 7.995, 5.048], [3.038, 10.437, 6.281], [1.52, 4.267, 6.294], [6.075, 10.439, 6.282], [4.556, 4.264, 6.291], [7.598, 7.506, 6.782], [4.558, 7.507, 6.783], [3.041, 1.444, 6.811], [6.078, 1.443, 6.832], [6.077, 6.534, 7.186], [1.524, 0.475, 7.211], [4.556, 0.474, 7.21], [3.04, 6.543, 7.227], [7.595, 10.811, 7.394], [4.556, 10.813, 7.395], [6.076, 4.614, 7.426], [3.04, 4.609, 7.428], [7.596, 8.863, 8.08], [4.556, 8.86, 8.09], [3.041, 2.728, 8.208], [6.08, 2.742, 8.237], [3.038, 10.974, 8.815], [6.071, 10.964, 8.823], [4.559, 4.79, 8.862], [1.533, 4.793, 8.875], [3.033, 9.066, 9.395], [6.07, 9.041, 9.418], [1.534, 2.924, 9.595], [4.56, 2.922, 9.599], [6.092, 7.167, 9.946], [1.483, 1.042, 10.08], [4.575, 6.173, 10.063], [4.576, 1.036, 10.081], [3.053, 7.198, 10.085], [1.535, 6.176, 10.082], [3.025, 0.056, 10.113], [3.032, 12.219, 10.219], [7.609, 9.372, 10.562], [4.522, 9.384, 10.579], [3.056, 3.256, 10.807], [6.091, 3.399, 10.866], [6.026, 11.428, 11.769], [2.994, 11.279, 11.824], [4.513, 5.567, 11.842], [1.671, 5.542, 11.873], [7.428, 10.196, 12.18], [4.601, 10.088, 12.257], [6.135, 4.456, 12.368], [2.986, 4.024, 12.541], [6.07, 9.088, 12.699], [3.118, 6.638, 12.912], [1.134, 3.176, 14.557], [4.231, 4.967, 14.851], [4.209, 1.473, 14.783], [4.205, 8.509, 14.842], [7.202, 6.811, 14.827], [4.258, 11.937, 14.871], [7.357, 10.306, 15.081], [3.159, 6.764, 16.669], [6.344, 4.94, 16.603], [3.092, 3.205, 16.593], [3.33, 10.197, 16.771], [6.215, 8.494, 16.696], [6.28, 1.55, 16.575], [6.197, 12.106, 16.695], [2.193, 4.983, 18.538], [5.208, 3.252, 18.477], [2.168, 1.525, 18.593], [2.201, 8.476, 18.577], [5.236, 6.72, 18.516], [8.299, 12.024, 18.522], [5.285, 10.262, 18.626], [3.236, 6.701, 20.41], [6.206, 4.996, 20.392], [3.262, 3.273, 20.41], [3.18, 10.245, 20.422], [6.273, 8.454, 20.435], [6.172, 1.53, 20.407], [6.319, 12.039, 20.428], [4.235, 4.996, 22.314], [1.189, 3.276, 22.217], [4.21, 1.527, 22.315], [4.242, 8.465, 22.259], [7.297, 6.719, 22.282], [4.216, 12.012, 22.222], [7.252, 10.253, 22.317], [3.265, 6.744, 24.241], [6.274, 4.976, 24.202], [3.104, 3.282, 24.19], [3.295, 10.2, 24.125], [6.259, 8.41, 24.179], [6.328, 1.552, 24.09], [6.121, 12.082, 24.182]]}, "structure_relaxed_in_r2scan": {"lattice_angstrom": [[6.077, 0.0, 0.0], [3.038, 12.256, 0.0], [-2.878, -5.661, 40.553]], "species": ["Te", "Te", "Te", "Te", "Te", "Te", "Te", "Ti", "Ti", "O", "Ti", "Ti", "Ti", "O", "O", "O", "O", "O", "O", "O", "Ga", "Ga", "O", "O", "O", "O", "Ga", "Ga", "Ga", "Ga", "Ga", "O", "O", "O", "O", "O", "O", "O", "O", "Ga", "Ga", "Ga", "Ga", "O", "O", "O", "O", "Ga", "Ga", "Ga", "Ga", "O", "O", "O", "O", "O", "O", "O", "O", "Ga", "Ga", "Ga", "Ga", "O", "O", "O", "O", "Ga", "Ga", "Ga", "Ga", "O", "O", "O", "O", "O", "O", "O", "O", "Ga", "Ga", "Ga", "Ga", "O", "O", "O", "O", "Ga", "Ga", "Ga", "Ga", "O", "O", "O", "O", "O", "O", "O", "O", "Ga", "Ga", "Ga", "Ga", "O", "O", "O", "O", "Ga", "Ga", "Ga", "Ga", "O", "O", "O", "O", "O", "O", "O", "O", "Ga", "Ga", "Ga", "Ga", "O", "O", "O", "O", "Ga", "Ga", "Ga", "Ga", "O", "O", "O", "O", "O", "O", "O", "O", "Ga", "Ga", "Ga", "Ga", "O", "O", "O", "O", "Ga", "Ga", "Ga", "Ga", "O", "O", "O", "O", "O", "O", "O", "O", "Ga", "Ga", "Ga", "Ga", "O", "O", "Ga", "O", "O", "Ga", "Ga", "Ga", "O", "O", "O", "O", "O", "O", "O", "O", "Ti", "Ti", "Ti", "Ti", "O", "Ti", "Te", "Te", "Te", "Te", "Te", "Te", "Te", "Ti", "Ti", "Ti", "Ti", "Ti", "Ti", "Ti", "Te", "Te", "Te", "Te", "Te", "Te", "Te", "Ti", "Ti", "Ti", "Ti", "Ti", "Ti", "Ti", "Te", "Te", "Te", "Te", "Te", "Te", "Te", "Ti", "Ti", "Ti", "Ti", "Ti", "Ti", "Ti"], "cartesian_positions_angstrom": [[2.081, 5.402, -14.819], [8.085, 8.803, -14.685], [5.106, 3.608, -14.637], [2.06, 1.882, -14.592], [5.066, 10.683, -14.529], [4.984, 7.159, -14.49], [5.134, 0.106, -14.5], [6.274, 5.466, -12.662], [3.233, 5.252, -12.381], [6.332, 9.083, -12.071], [3.205, 11.482, -11.982], [7.78, 8.043, -11.848], [5.008, 7.86, -11.806], [1.74, 4.261, -11.749], [3.24, 9.602, -11.703], [4.759, 4.372, -11.619], [6.406, 6.57, -10.965], [3.341, 6.628, -11.081], [4.515, 12.204, -10.859], [7.898, 12.183, -10.852], [1.652, 3.294, -10.206], [4.644, 3.286, -10.174], [3.149, 2.193, -10.093], [6.188, 2.329, -10.016], [7.868, 8.351, -9.862], [4.783, 8.322, -9.823], [3.303, 9.371, -9.803], [3.171, 0.186, -9.868], [6.163, 0.492, -9.433], [7.512, 6.622, -9.34], [4.493, 6.567, -9.345], [1.578, 4.699, -8.894], [4.562, 4.688, -8.857], [6.121, 10.928, -8.771], [3.121, 10.83, -8.758], [4.666, 0.665, -8.181], [1.498, 0.679, -8.134], [6.066, 6.688, -8.055], [3.031, 6.71, -8.054], [7.586, 11.021, -7.482], [4.642, 11.064, -7.455], [3.03, 4.806, -7.401], [6.067, 4.816, -7.378], [4.546, 9.082, -7.128], [3.049, 2.919, -7.161], [7.604, 9.072, -7.122], [6.074, 2.946, -7.138], [4.565, 1.914, -6.832], [1.519, 1.946, -6.814], [6.07, 8.137, -6.818], [3.037, 8.119, -6.757], [6.107, 11.39, -6.228], [4.545, 5.187, -6.261], [3.051, 11.337, -6.259], [1.518, 5.175, -6.266], [3.038, 7.598, -5.014], [1.52, 1.524, -5.03], [6.076, 7.628, -5.043], [4.559, 1.523, -5.037], [6.076, 10.878, -4.484], [4.557, 4.751, -4.484], [3.038, 10.878, -4.484], [1.519, 4.751, -4.484], [3.038, 3.757, -4.196], [4.557, 9.885, -4.196], [6.076, 3.757, -4.196], [7.596, 9.885, -4.196], [3.038, 1.848, -3.866], [4.557, 7.976, -3.866], [6.076, 1.848, -3.866], [7.596, 7.976, -3.866], [6.076, 12.213, -3.178], [4.557, 6.085, -3.178], [3.038, 12.213, -3.178], [1.519, 6.085, -3.178], [3.038, 8.141, -2.462], [1.519, 2.013, -2.462], [6.076, 8.141, -2.462], [4.557, 2.013, -2.462], [3.038, 6.251, -1.775], [1.519, 0.123, -1.775], [6.076, 6.251, -1.775], [4.557, 0.123, -1.775], [3.038, 4.341, -1.445], [4.557, 10.469, -1.445], [6.076, 4.341, -1.445], [7.596, 10.469, -1.445], [3.038, 9.476, -1.156], [1.519, 3.348, -1.156], [6.076, 9.476, -1.156], [4.557, 3.348, -1.156], [3.038, 0.476, -0.616], [4.557, 6.604, -0.616], [6.076, 0.476, -0.616], [7.596, 6.604, -0.616], [3.038, 9.008, 0.616], [1.519, 2.88, 0.616], [6.076, 9.008, 0.616], [4.557, 2.88, 0.616], [3.038, 0.008, 1.156], [4.557, 6.136, 1.156], [6.076, 0.008, 1.156], [7.596, 6.136, 1.156], [3.038, 5.143, 1.445], [4.557, 11.271, 1.445], [6.076, 5.143, 1.445], [7.596, 11.271, 1.445], [3.038, 3.233, 1.775], [4.557, 9.361, 1.775], [6.076, 3.233, 1.775], [7.596, 9.361, 1.775], [3.038, 1.343, 2.462], [4.557, 7.471, 2.462], [6.076, 1.343, 2.462], [7.596, 7.471, 2.462], [3.038, 9.527, 3.178], [1.519, 3.399, 3.178], [6.076, 9.527, 3.178], [4.557, 3.399, 3.178], [3.038, 7.636, 3.866], [1.519, 1.509, 3.866], [6.076, 7.636, 3.866], [4.557, 1.509, 3.866], [3.038, 5.727, 4.196], [4.557, 11.855, 4.196], [6.076, 5.727, 4.196], [7.596, 11.855, 4.196], [3.038, 10.861, 4.484], [1.519, 4.734, 4.484], [6.076, 10.861, 4.484], [4.557, 4.734, 4.484], [3.038, 1.871, 5.029], [4.556, 7.988, 5.02], [6.075, 1.868, 5.04], [7.595, 7.988, 5.017], [3.037, 10.437, 6.257], [1.514, 4.255, 6.265], [6.072, 10.444, 6.261], [4.557, 4.257, 6.267], [7.592, 7.521, 6.783], [4.553, 7.517, 6.786], [3.036, 1.458, 6.822], [6.072, 1.453, 6.838], [6.073, 6.529, 7.1], [1.518, 0.471, 7.13], [4.552, 0.467, 7.13], [3.034, 6.53, 7.119], [7.59, 10.81, 7.411], [4.553, 10.818, 7.409], [6.074, 4.611, 7.438], [3.036, 4.596, 7.44], [7.586, 8.883, 8.044], [4.559, 8.882, 8.053], [3.033, 2.742, 8.18], [6.071, 2.748, 8.211], [3.031, 10.989, 8.78], [6.063, 10.988, 8.808], [4.551, 4.806, 8.831], [1.519, 4.81, 8.822], [3.036, 9.075, 9.408], [6.045, 9.055, 9.453], [1.496, 2.941, 9.641], [4.574, 2.942, 9.659], [6.085, 7.159, 9.86], [1.469, 1.036, 10.038], [4.573, 6.173, 10.077], [4.567, 1.031, 10.041], [3.057, 7.188, 9.907], [1.535, 6.192, 10.051], [3.012, 0.056, 10.168], [3.023, 12.218, 10.228], [7.603, 9.365, 10.518], [4.508, 9.38, 10.566], [3.034, 3.257, 10.765], [6.081, 3.448, 10.841], [6.005, 11.429, 11.793], [2.976, 11.244, 11.785], [4.513, 5.612, 11.838], [1.722, 5.576, 11.788], [7.405, 10.163, 12.181], [4.55, 10.042, 12.352], [6.207, 4.484, 12.524], [2.91, 3.997, 12.541], [6.071, 9.009, 12.569], [3.147, 6.588, 12.91], [1.175, 3.101, 14.556], [4.263, 4.903, 14.799], [4.239, 1.448, 14.738], [4.221, 8.518, 14.802], [7.19, 6.752, 14.749], [4.3, 11.922, 14.811], [7.359, 10.248, 15.003], [3.174, 6.692, 16.58], [6.354, 4.917, 16.586], [3.151, 3.195, 16.572], [3.306, 10.256, 16.702], [6.262, 8.433, 16.649], [6.272, 1.47, 16.567], [6.267, 12.065, 16.651], [2.208, 4.96, 18.504], [5.232, 3.214, 18.453], [2.189, 1.485, 18.531], [2.222, 8.45, 18.504], [5.236, 6.686, 18.464], [8.304, 11.994, 18.532], [5.289, 10.222, 18.548], [3.246, 6.69, 20.374], [6.23, 4.966, 20.354], [3.25, 3.243, 20.367], [3.223, 10.183, 20.372], [6.271, 8.429, 20.372], [6.232, 1.51, 20.379], [6.286, 11.997, 20.382], [4.245, 4.969, 22.262], [1.206, 3.262, 22.195], [4.222, 1.494, 22.252], [4.261, 8.431, 22.228], [7.296, 6.696, 22.238], [4.227, 11.966, 22.196], [7.263, 10.212, 22.246], [3.224, 6.702, 24.179], [6.264, 4.96, 24.175], [3.151, 3.272, 24.142], [3.257, 10.126, 24.078], [6.28, 8.394, 24.142], [6.338, 1.531, 24.026], [6.142, 12.038, 24.137]]}}], "notes_on_the_results": {"notes": ["in cell 1 one or more of the contact's atoms have at least four O neighbours, as in their oxide, which the mixed layer's thickness can miss; the barrier is that of this reacted interface", "in cell 1 the two interfaces together hold much more O than the semiconductor's formula gives, as the search could add and remove atoms; a real contact with less O to draw on could have another barrier", "at electron barriers under 0.31 eV the Fermi level is inside r²SCAN's own conduction band, whose electrons may hold the barrier up", "a negative interface energy may mean that the two crystals gain by reacting, or may come from where a free chemical potential was put in its range. The barrier is that of the arrangements found, and another search could give a different one", "the search could add or remove atoms at the chemical potentials given, as if from a reservoir, and the interface energy includes what that gained; had the two crystals been their only source, with pure elements left over, the same cells would give 0.11 J/m², or less if those elements reacted in turn", "the valence edge is the highest level on the k-mesh, without spin–orbit coupling, so the gap and the hole barrier may be a little over this method's converged values"]}, "run_times": ["structure search with the learned potential PET-MAD (227 atoms): 1,066 s on 16 vCPUs (AMD EPYC).", "r²SCAN relaxation (227 atoms): 473 s on 16 vCPUs (Intel Xeon).", "r²SCAN single point (227 atoms): 1,571 s on 16 vCPUs (Intel Xeon)."]}